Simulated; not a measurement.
{"formula": "La2Zn2Sn", "space_group": "Cmmm", "property": "optical response and colour of a metal", "method": {"name": "r²SCAN", "program": "dft", "known_error": "In our tests on 21 metals, its reflectance near 633 nm missed the measured one by 4 percentage points in the median, but by 19 to 28 in copper, TiN and AuAl₂, and in an earlier test by 38 in VN."}, "notes": ["The spectrum is that of independent particles, without local fields or spin–orbit coupling. The free electrons' damping isn't calculated, but taken as 0.1 eV. The transitions between bands are smeared by 0.1 eV, and their lifetimes, which would smooth peaks and dips, are left out.", "A reflectance is a flat surface's at normal incidence, and the colour is that of its mirror reflection in daylight. They and ε are means over polarisations. The film is free-standing and has that mean ε, and the sunlight is AM1.5G. The sphere is far smaller than the wavelength, and a value for a range is a mean over photon energy. The dip is the lowest clear local minimum from 390 to 750 nm, and its place is only rough.", "r²SCAN misplaces the f levels of La, so the transitions from or to them are unreliable.", "The lowest plasmon is taken as the first energy at which ε₁ rises through zero with an ε₂ under 2, or under 5 if that zero is sharp. The strongest peak of energy loss can lie far higher. Over 8 eV ε₁ often grazes zero, so the plasmon can be many eV wide, and another zero could have counted. Its energy hasn't been tested against measurement."], "structure": {"cell": {"a": 4.433, "b": 13.51, "c": 4.286}, "sites": [["La", "4i", 0, 0.1168, 0], ["Zn", "4j", 0, 0.2944, 0.5], ["Sn", "2c", 0.5, 0, 0.5]], "relaxed_in": "r²SCAN", "starting_structure": "a calculated one from the Alexandria database"}, "values": {"unscreened_plasma_energy_of_free_electrons_eV": 3.55, "least_unscreened_plasma_energy_over_polarisations_eV": 3.46, "polarisation_of_plasmon_and_onset": "none, as they are those of the mean ε", "lowest_plasmon_eV": 12.54, "interband_onset_eV": null, "reflectance_percent": {"450 nm": 51, "550 nm": 49, "633 nm": 50, "650 nm": 50}, "permittivity_at_633_nm": {"ε1": -0.24, "ε2": 16}, "dip_in_reflectance": {"wavelength_nm": 540, "reflectance_percent": 49}, "interband_ε2": {"0.5 eV": 44, "0.75 eV": 39, "1 eV": 32, "1.25 eV": 31, "1.5 eV": 24, "2 eV": 16, "3 eV": 13, "5 eV": 8.2}, "plasmonic_quality_−ε1/ε2_at_633_nm": 0.02, "colour_CIELAB": {"L*": 76, "a*": 1, "b*": -2, "C*": 2}, "sunlight_absorbed_by_an_opaque_piece_percent": 43, "daylight_through_a_10_nm_film_percent": 28, "width_of_hyperbolic_range_eV": 0.0, "absorption_of_a_small_sphere_in_water_um2_per_um3": {"400 to 700 nm": 17, "700 to 1350 nm": 6.2}, "mean_interband_ε2_from_800_to_2500_nm": 34}, "ground_state": {"method": "r²SCAN", "program": "dft", "energy_above_hull_meV_per_atom": 46, "magnetic_order": "none"}, "notes_on_the_results": {"notes": ["The free electrons' plasma energy is 3.55 eV (3.5 along a, 3.5 along b and 3.7 along c). The mean ε₁ first rises through zero at 1.08 eV, but with an ε₂ of 33 that is too damped to count as a plasmon. The lowest zero that is sharp, or has little loss, is the plasmon at 12.54 eV.", "The mean ε₂ of the transitions between bands is already over 1 at 0.3 eV, the lowest energy that is looked at, so no onset is given. A clear window, in which it stays under 1 just above the plasmon, is looked for only where the plasmon lies under 5 eV.", "At 633 nm, by axis, ε is 2.9 + 13i along a, −2.4 + 20i along b and −1.2 + 14i along c. Depending on the polarisation, it reflects 43% along a, 56% along b and 50% along c, a contrast of 13 points.", "The absorption of a small sphere of it in water has no strong, clear peak between 0.5 and 5 eV, but rises to 61 μm² per μm³ by 5 eV. The sphere's plasmon needs ε₁ near −3.5 and a small ε₂.", "From 4.09 eV to 4.97 eV, ε₁ is negative for one polarisation and positive for another, and that is the widest of several such stretches. But to count as hyperbolic it has to be larger in size than ε₂ in both, and no such range is 0.05 eV wide. Within that stretch it comes nearest at 4.44 eV, where ε is 0.57 + 7.8i along a, −4.9 + 9.6i along b and 0.77 + 7.6i along c."]}, "run_times": {"this_property": ["r²SCAN single point with independent-particle optics (5 atoms, 480 k-points, 240-point k-mesh for the optics, 91 bands, k·p interpolation between the k-points): 68 s on 4 vCPUs (AMD EPYC)."]}}